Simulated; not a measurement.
{"formula": "C25H31O2Rh", "space_group": "P1", "property": "orbital make-up of the electronic states", "method": {"name": "r²SCAN+rVV10, with Löwdin's projections of the states", "program": "our DFT code", "known_error": "In our tests on 61 crystals, our DFT code and VASP agreed within 0.05 eV on a centre and 1 point on a share nine times in ten, but another choice of orbitals often changes a share by 10 to 60% of itself, and typically moves a centre by 0.1 eV, or by 0.3 for an early metal's d and 0.7 for a metal's p."}, "notes": ["Our DFT code projects the states on free atoms' orbitals, made orthogonal by Löwdin's method, and our own script averages over energy, so counts and shares are approximate.", "A shell's centre is the mean energy of the middle 80% of its filled states, over all its element's atoms, and its marks are the means around their 10% and 90% points. Its count includes its share of the bonds, so a formally empty shell has one too.", "What a shell has below the lowest energy that is counted, as in the 2s bands of N, O and F, is left out, so its count can be short.", "Energies are from the valence-band top, and states are counted down to −12 eV. A shell may have gaps between its marks, so its centre is a mean and needn't be a level. Weight in a distant band can pull a mark far out, and the centre too.", "The shares of the highest filled and the lowest empty state are means over any states that are degenerate with them. Those within 0.3 eV can differ, since a flatter band nearby can outweigh that state.", "The rest of the states lies in shells that aren't named, such as most elements' outer s, or in no orbital, as between the atoms. Most metals' empty p shells aren't projected on, so their neighbours' counts and shares take in part of that weight.", "The remaining notes are on the crystal's structure and ground state.", "In a crystal of molecules, the gap in r²SCAN+rVV10 was typically 35 to 45% narrower than by G₀W₀ in our tests."], "values": {"filled_shells": {"Rh 4d": {"electrons_per_atom": 7.8, "centre_eV": -1.27, "lower_mark_eV": -5.3, "upper_mark_eV": 0.0}, "H 1s": {"electrons_per_atom": 0.7, "centre_eV": -5.58, "lower_mark_eV": -9.4, "upper_mark_eV": -3.0}, "C 2p": {"electrons_per_atom": 2.8, "centre_eV": -5.16, "lower_mark_eV": -9.0, "upper_mark_eV": -2.1}, "O 2p": {"electrons_per_atom": 4.6, "centre_eV": -4.75, "lower_mark_eV": -8.4, "upper_mark_eV": -1.1}}, "shares_within_0.3_eV_of_the_valence_band_top_percent": {"Rh 4d": 78, "C 2p": 6, "O 2p": 6, "H 1s": 2, "the rest": 8}, "shares_within_0.3_eV_of_the_conduction_band_bottom_percent": {"C 2p": 75, "O 2p": 19, "H 1s": 1, "Rh 4d": 1, "the rest": 5}, "shares_of_the_highest_filled_state_percent": {"Rh 4d": 78, "O 2p": 7, "C 2p": 6, "H 1s": 1, "the rest": 8}, "shares_of_the_lowest_empty_state_percent": {"C 2p": 75, "O 2p": 18, "H 1s": 1, "Rh 4d": 1, "the rest": 5}}, "structure": {"cell": {"a": 6.205, "b": 8.365, "c": 10.034, "alpha": 72.69, "beta": 84.49, "gamma": 89.39}, "sites": [["Rh", "1a", -0.0039, -0.0017, 0.0025], ["H", "1a", 0.05, 0.0491, 0.3679], ["H", "1a", 0.1211, 0.2738, 0.1675], ["H", "1a", 0.0928, 0.7173, 0.7012], ["H", "1a", 0.1394, 0.8495, 0.2479], ["H", "1a", 0.2096, 0.6689, 0.5506], ["H", "1a", 0.1906, 0.5138, 0.7143], ["H", "1a", 0.2286, 0.5934, 0.219], ["H", "1a", 0.2712, 0.4767, 0.966], ["H", "1a", 0.3865, 0.0672, 0.0847], ["H", "1a", 0.4761, 0.5323, 0.0547], ["H", "1a", 0.4701, 0.9505, 0.5225], ["H", "1a", 0.56, 0.2092, 0.5067], ["H", "1a", 0.5092, 0.7969, 0.13], ["H", "1a", 0.5455, 0.4317, 0.9259], ["H", "1a", 0.5307, 0.1157, 0.2099], ["H", "1a", 0.5631, 0.4372, 0.2856], ["H", "1a", 0.5182, 0.818, 0.2979], ["H", "1a", 0.5747, 0.4667, 0.6706], ["H", "1a", 0.6033, 0.6311, 0.5128], ["H", "1a", 0.6679, 0.1803, 0.9066], ["H", "1a", 0.7113, 0.8307, 0.914], ["H", "1a", 0.7378, 0.0357, 0.692], ["H", "1a", 0.7779, 0.6222, 0.6436], ["H", "1a", 0.8191, 0.6817, 0.8361], ["H", "1a", 0.8402, 0.8867, 0.6113], ["H", "1a", 0.7758, 0.0317, 0.3464], ["H", "1a", 0.8545, 0.3172, 0.216], ["H", "1a", 0.8677, 0.7049, 0.1696], ["H", "1a", 0.8913, 0.299, 0.6059], ["H", "1a", 0.8933, 0.5262, 0.3825], ["H", "1a", 0.9754, 0.3221, 0.9488], ["C", "1a", 0.0361, 0.3271, 0.5331], ["C", "1a", 0.0384, 0.455, 0.4083], ["C", "1a", 0.2064, 0.1018, 0.7073], ["C", "1a", 0.2214, 0.2334, 0.5694], ["C", "1a", 0.2209, 0.6476, 0.6627], ["C", "1a", 0.2273, 0.4943, 0.3176], ["C", "1a", 0.3115, 0.8249, 0.8616], ["C", "1a", 0.3216, 0.9535, 0.7319], ["C", "1a", 0.4116, 0.2746, 0.4787], ["C", "1a", 0.4138, 0.4049, 0.3542], ["C", "1a", 0.4379, 0.5235, 0.9531], ["C", "1a", 0.4439, 0.7009, 0.687], ["C", "1a", 0.4676, 0.6909, 0.8428], ["C", "1a", 0.4837, 0.8937, 0.6343], ["C", "1a", 0.5439, 0.0535, 0.1277], ["C", "1a", 0.5898, 0.8661, 0.1885], ["C", "1a", 0.6117, 0.6007, 0.626], ["C", "1a", 0.6945, 0.7764, 0.8288], ["C", "1a", 0.7094, 0.9109, 0.6835], ["C", "1a", 0.7173, 0.1409, 0.0127], ["C", "1a", 0.8289, 0.829, 0.1785], ["C", "1a", 0.8994, 0.2231, 0.0372], ["C", "1a", 0.9547, 0.2267, 0.1793], ["C", "1a", 0.9374, 0.0531, 0.2896], ["C", "1a", 0.9884, 0.9138, 0.2235], ["O", "1a", 0.0706, 0.1367, 0.7995], ["O", "1a", 0.2046, 0.8127, 0.9785]], "relaxed_in": "r²SCAN+rVV10", "starting_structure": "a measured one from the Crystallography Open Database"}, "ground_state": {"method": "r²SCAN+rVV10", "program": "our DFT code", "energy_above_hull_meV_per_atom": 138, "magnetic_order": "none"}, "notes_on_the_results": {"notes": ["The remaining notes are on the crystal's structure and ground state.", "Its volume ends 7% smaller than in the measured structure from which it began. The calculation leaves out thermal and zero-point expansion."]}, "run_times": {"this_property": ["Our DFT code, r²SCAN+rVV10 single point with density of states (59 atoms, 48 k-points, 378-point k-mesh for the density of states): 5.7 min on 16 vCPUs (Intel Xeon)."]}}